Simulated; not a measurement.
{"formula": "Ba7TeSe5", "space_group": "Cmcm", "property": "electric field gradients and quadrupole couplings", "method": {"name": "r²SCAN+rVV10", "program": "dft", "known_error": "In our tests on 74 crystals, none a known magnet or with a U, 83 quadrupole couplings lay typically 10% from the measured ones, but small ones can be far off, and in four salts with nearly degenerate d orbitals Fe's Mössbauer splittings were mostly 1.6 to 3 times too large."}, "notes": ["Spin–orbit coupling is left out, which can move the gradients at and beside Te. In our tests it moved some heavy elements' by next to nothing, and Bi's in Bi₂Se₃ by over half.", "The remaining notes are on the crystal's structure and ground state.", "r²SCAN+rVV10 can give a metal moments that are too large, or that the real one lacks, and can choose the wrong order."], "caution": "Some of these results are doubtful; see the notes after them.", "values": {"sites": null}, "structure": {"cell": {"a": 4.688, "b": 15.395, "c": 27.68}, "sites": [["Ba", "4c", 0, 0.4659, 0.25], ["Ba", "8f", 0, 0.0897, 0.6051], ["Ba", "8f", 0, 0.1771, 0.1753], ["Ba", "8f", 0, 0.3632, 0.5347], ["Te", "4c", 0, 0.7955, 0.25], ["Se", "4a", 0, 0, 0], ["Se", "8f", 0, 0.273, 0.0734], ["Se", "8f", 0, 0.456, 0.6424]], "relaxed_in": "r²SCAN+rVV10", "starting_structure": "a calculated one from the Alexandria database"}, "ground_state": {"method": "r²SCAN+rVV10", "program": "dft", "energy_above_hull_meV_per_atom": 38, "magnetic_order": "ferromagnetic", "kind_of_order_is_decided_in_this_method": false}, "notes_on_the_results": {"notes": ["The run for the nuclei lost most of the crystal's weak moments, so its values aren't those of the magnetic state.", "The gradients are for atoms at rest. Vzz is the tensor's principal value of largest size, in 10²¹ V/m², and η its asymmetry. C_Q is the size of eQVzz/h, for ¹³⁷Ba, which has spin 3/2 and Q = +236 mb (Stone, IAEA, INDC(NDS)-0833, 2021). A site's number counts its element's sites in the structure's order. None is given as a value, since a gradient at Ba didn't settle.", "The gradient at Ba1 didn't settle, since its Vzz of about −5.00 changes by 1.90 on a coarser mesh of k-points.", "At Ba2, Vzz = +9.81 towards a neighbouring Se and η = 0.08, so ¹³⁷Ba has C_Q = 56.0 MHz and its NQR line at 28.0 MHz.", "The gradient at Ba3 didn't settle, since its Vzz of about +2.84 changes by 1.99 on a coarser mesh of k-points.", "The gradient at Ba4 didn't settle, since its Vzz of about +0.27 changes by 0.17 on a coarser mesh of k-points.", "Vzz at other sites: Te −6.46 (with η = 1.00, so of unsure sign), Se1 +0.42, Se2 −1.20, Se3 −1.00. Vzz at Se1 and Se3 is unsure, since it changes much with the k-points.", "At another element's site that isn't called unsure, a coarser mesh of k-points may change the gradient by up to a quarter, or by 0.04 × 10²¹ V/m² where it is small.", "The remaining notes are on the crystal's structure and ground state.", "The magnetic order is undecided, since a rougher run with opposed spins, which are slight within the atomic spheres, ended near or below parallel spins and wasn't followed up."]}, "run_times": {"this_property": ["r²SCAN+rVV10 single point with electric field gradients, 2 runs (26 atoms, spin-polarised): 2.4 min (54 k-points) and 7.4 min (96 k-points) on 16 vCPUs (AMD EPYC)."]}}